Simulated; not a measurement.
{"formula": "Ta2Cr4Zn3C3", "space_group": "C2/c", "property": "magnetic ground state among collinear orders", "method": {"name": "r²SCAN", "program": "dft", "known_error": "On metals of V to Ni other than oxides and halides in our tests, it told rightly whether a magnet has a net moment or is an antiferromagnet in 82 of 96, made strong magnets' net moments 14% too large on average, and gave moments to 13 of 22 that have no magnetic order. Its competing phases and elements may have used any of our builds. Put on one zero, their energies agreed within 0.13 meV per atom in nine of ten, but about one magnetic run in fifty ended in another state."}, "notes": ["The moments are spins alone, and a site's is that within a sphere whose radius is about 0.4 of its atom's shortest bond.", "A label such as Cr1 counts that element's sites, in the structure's order.", "The values with spin–orbit coupling rest on a further run, with no atom moved and the spins started along c. All the others leave it out.", "r²SCAN puts the magnetic metals Cr, Fe and Co too low in energy beside many of their compounds, so one that has been made can seem unstable, most of all where that element is among its competing phases.", "Plain r²SCAN's moments in the antiferromagnetic metals that we tested were about right where the measured ones are large, but 1 to 2 μB too high where those are about 2 μB or less. Plain r²SCAN also gives moments, small or large, to many metals that have no magnetic order."], "caution": "Some of these results are doubtful; see the notes after them.", "structure": {"cell": {"a": 8.815, "b": 5.09, "c": 13.03, "beta": 103.06}, "sites": [["Ta", "8f", 0.0464, 0.0831, 0.8922], ["Cr", "8f", 0.1091, 0.4143, 0.0781], ["Cr", "8f", 0.2253, 0.4173, 0.422], ["Zn", "4e", 0, 0.4559, 0.25], ["Zn", "8f", 0.2308, 0.1471, 0.2503], ["C", "4c", 0.25, 0.25, 0], ["C", "8f", 0.0824, 0.2472, 0.4998]], "relaxed_in": "r²SCAN", "starting_structure": "a calculated one from the Open Quantum Materials Database"}, "values": {"magnetic_order": "antiferromagnetic", "kind_of_order_is_decided_in_this_method": true, "net_moment_μB_per_formula_unit": 0.0, "site_moments_μB": {"Cr1": [1.35, -1.35], "Cr2": [1.33, -1.33]}, "with_spin_orbit": {"sizes_of_spin_moments_μB": {"Cr": 1.34}}, "without_it_on_the_same_k_points": {"sizes_of_spin_moments_μB": {"Cr": 1.34}}, "list_of_orders": [{"order": "the ground state's order (spins opposed in all of the Cr2–Cr2 pairs at 2.58 Å, all of the Cr1–Cr1 pairs at 2.58 Å, all of the Cr1–Cr2 pairs at 2.60 Å and none at 4.38 Å)", "energy_meV_per_magnetic_atom": -37}, {"order": "spins opposed in half of the Cr2–Cr2 pairs at 2.58 Å, half of the Cr1–Cr1 pairs at 2.58 Å, half of the Cr1–Cr2 pairs at 2.60 Å and half at 4.38 Å (0.7 to 1.3 μB on Cr)", "energy_meV_per_magnetic_atom": -3.0}, {"order": "spins opposed in all of the Cr2–Cr2 pairs at 2.58 Å, all of the Cr1–Cr1 pairs at 2.58 Å, all of the Cr1–Cr2 pairs at 2.60 Å and all at 4.38 Å", "energy_meV_per_magnetic_atom": -0.5}, {"order": "parallel spins (1.0 μB on Cr)", "energy_meV_per_magnetic_atom": 0}]}, "ground_state": {"method": "r²SCAN", "program": "dft", "energy_above_hull_meV_per_atom": 68}, "notes_on_the_results": {"notes": ["By their coarse meshes of k-points, the list's energies can be several meV off.", "Spins are opposed in all of the Cr2–Cr2 pairs at 2.61 Å and in all of the Cr1–Cr1 pairs at 2.61 Å. The spins form (001) layers 2.0 to 4.4 Å apart, two up and two down.", "This is the lowest state found from 57 collinear starts. The list's distances and energies, per Cr, are from rougher runs with fewer k-points, on the structure relaxed from parallel spins. With the two compared states relaxed and with the full k-points, this state lies 50 meV per Cr below parallel spins. The list leaves out further states, from +11.6 up."]}}